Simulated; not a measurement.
{"formula": "MgInAlS4", "space_group": "Imma", "property": "band gap under pressure", "method": {"name": "r²SCAN, from cells of slightly less and more volume with the shape and atoms relaxed, at 0 K", "program": "dft", "known_error": "In our tests of r²SCAN on nine mostly stiff crystals without moments, the gap's dE/d ln V was on average 1.0 eV from the measured one and its dE/dP 7 meV per GPa, though a soft crystal's error per GPa can be many times that."}, "notes": ["The remaining notes are on the crystal's structure and ground state.", "The gap in r²SCAN is typically 20 to 30% too narrow, by our tests."], "caution": "Some of these results are doubtful; see the notes after them.", "values": {"gap_slope_with_pressure_meV_per_GPa": 2.8, "gap_slope_with_log_volume_eV": -0.23, "least_direct_gap_slope_with_log_volume_eV": -0.23, "hydrostatic_bulk_modulus_GPa": 83.2}, "structure": {"cell": {"a": 7.347, "b": 7.442, "c": 10.423}, "sites": [["Mg", "4c", 0.25, 0.25, 0.25], ["In", "4a", 0, 0, 0], ["Al", "4e", 0, 0.25, 0.6333], ["S", "8h", 0, 0.0076, 0.2493], ["S", "8i", 0.249, 0.25, 0.4969]], "relaxed_in": "r²SCAN", "starting_structure": "a calculated one from the Alexandria database"}, "ground_state": {"method": "r²SCAN", "program": "dft", "energy_above_hull_meV_per_atom": 34, "band_gap_eV": 1.54, "magnetic_order": "none"}, "notes_on_the_results": {"notes": ["With 2% less and more volume (steps of 0.02 in ln V), and the shape and atoms relaxed, the pressure changes by +1.74 and −1.59 GPa, which is a bulk modulus of 83.2 GPa. Each 1% of volume changes a by 0.36%, b by 0.33% and c by 0.32%.", "The r²SCAN gap changes by +5 meV when squeezed and by −5 meV when stretched, so dE/d ln V is −0.23 eV and dE/dP is 2.8 meV per GPa.", "The gap stays direct, so the least direct gap has nearly the same slope.", "A slope of under 1 eV in the volume is within the method's error, so even its sign is unsure."]}, "run_times": {"this_property": ["r²SCAN relaxation in a fixed cell, 6 runs (14 atoms, 5×5×5 k-mesh): from 8 s to 14 s (both of those: 4 steps) on 16 vCPUs, summing to 59 s.", "r²SCAN single point with band energies, 3 runs (14 atoms, bands at 18 k-points): from 13 s (3×3×3 k-mesh) to 15 s (45 k-points) on 4 vCPUs (Intel Xeon), summing to 41 s.", "Together these used 18 vCPU-minutes."]}}